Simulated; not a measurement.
{"formula": "C8H18I4Si2", "space_group": "P-1", "property": "orbital make-up of the electronic states", "method": {"name": "r²SCAN+rVV10, with Löwdin's projections of the states", "program": "our DFT code", "known_error": "In our tests on 61 crystals, our DFT code and VASP agreed within 0.05 eV on a centre and 1 point on a share nine times in ten, but another choice of orbitals often changes a share by 10 to 60% of itself, and typically moves a centre by 0.1 eV, or by 0.3 for an early metal's d and 0.7 for a metal's p."}, "notes": ["Our DFT code projects the states on free atoms' orbitals, made orthogonal by Löwdin's method, and our own script averages over energy, so counts and shares are approximate.", "A shell's centre is the mean energy of the middle 80% of its filled states, over all its element's atoms, and its marks are the means around their 10% and 90% points. Its count includes its share of the bonds, so a formally empty shell has one too.", "Energies are from the valence-band top, and states are counted down to −12 eV, or −17 for Si 3p, C 2p and I 5p. A shell may have gaps between its marks, so its centre is a mean and needn't be a level. Weight in a distant band can pull a mark far out, and the centre too.", "The shares of the highest filled and the lowest empty state are means over any states that are degenerate with them. Those within 0.3 eV can differ, since a flatter band nearby can outweigh that state.", "The rest of the states lies in shells that aren't named, such as most elements' outer s, or in no orbital, as between the atoms.", "These states are calculated without spin–orbit coupling, which would split I 5p.", "The remaining notes are on the crystal's structure and ground state.", "In a crystal of molecules, the gap in r²SCAN+rVV10 was typically 35 to 45% narrower than by G₀W₀ in our tests."], "values": {"filled_shells": {"Si 3p": {"electrons_per_atom": 2.3, "centre_eV": null, "lower_mark_eV": null, "upper_mark_eV": -1.2}, "C 2p": {"electrons_per_atom": 3.3, "centre_eV": null, "lower_mark_eV": null, "upper_mark_eV": -2.1}, "H 1s": {"electrons_per_atom": 0.7, "centre_eV": -4.3, "lower_mark_eV": -8.1, "upper_mark_eV": -2.3}, "I 5p": {"electrons_per_atom": 5.2, "centre_eV": -1.49, "lower_mark_eV": -3.9, "upper_mark_eV": -0.6}}, "shares_within_0.3_eV_of_the_valence_band_top_percent": {"I 5p": 66, "C 2p": 15, "Si 3p": 12, "H 1s": 4, "the rest": 3}, "shares_within_0.3_eV_of_the_conduction_band_bottom_percent": {"I 5p": 36, "Si 3p": 32, "C 2p": 1, "H 1s": 1, "the rest": 30}, "shares_of_the_highest_filled_state_percent": {"I 5p": 70, "C 2p": 13, "Si 3p": 10, "H 1s": 3, "the rest": 4}, "shares_of_the_lowest_empty_state_percent": {"I 5p": 36, "Si 3p": 28, "H 1s": 1, "C 2p": 1, "the rest": 34}}, "structure": {"cell": {"a": 7.658, "b": 7.988, "c": 8.704, "alpha": 100.56, "beta": 106.51, "gamma": 115.08}, "sites": [["Si", "2i", 0.023, 0.0567, 0.1438], ["C", "2i", 0.0768, 0.3168, 0.2451], ["C", "2i", 0.1252, 0.3578, 0.4357], ["C", "2i", 0.1147, 0.6634, 0.8407], ["C", "2i", 0.2682, 0.4659, 0.2245], ["H", "2i", 0.0084, 0.7428, 0.5426], ["H", "2i", 0.0777, 0.5129, 0.7788], ["H", "2i", 0.1527, 0.6881, 0.9765], ["H", "2i", 0.1615, 0.5086, 0.4941], ["H", "2i", 0.2617, 0.3465, 0.5022], ["H", "2i", 0.2555, 0.7653, 0.828], ["H", "2i", 0.235, 0.4515, 0.0907], ["H", "2i", 0.3085, 0.615, 0.2945], ["H", "2i", 0.4066, 0.451, 0.2761], ["I", "2i", 0.2945, 0.181, 0.8321], ["I", "2i", 0.3287, 0.0329, 0.3101]], "relaxed_in": "r²SCAN+rVV10", "starting_structure": "a measured one from the Crystallography Open Database"}, "ground_state": {"method": "r²SCAN+rVV10", "program": "our DFT code", "energy_above_hull_meV_per_atom": 42, "magnetic_order": "none"}, "notes_on_the_results": {"notes": ["Part of Si 3p lies far down, among the s bands, which pull its lower mark down to −12.1 eV, and can pull its centre too, which comes out at −4.33 eV, so neither is given as a value.", "Part of C 2p lies far down, among the s bands, which pull its lower mark down to −8.8 eV, and can pull its centre too, which comes out at −4.38 eV, so neither is given as a value."]}, "run_times": {"this_property": ["Our DFT code, r²SCAN+rVV10 single point with density of states (32 atoms, 4×4×4 k-mesh, 504-point k-mesh for the density of states): 74 s on 16 vCPUs (AMD EPYC)."]}}